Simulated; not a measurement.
{"formula": "Rb2MgFeH6", "space_group": "P-3m1", "property": "lattice thermal conductivity", "of": {"temperature_K": 600}, "method": {"name": "the phonons' Boltzmann equation with three-phonon, four-phonon and isotope scattering, and wave-like tunnelling between branches, on forces from r²SCAN", "program": "The DFT code, phono3py 4.13 and FourPhonon 1.3, with our own scripts for the force constants", "known_error": "In our tests near 300 K, some in PBEsol, crystals that were too anharmonic for this method or had imaginary modes came out at 0.3 to 4 times the measured value."}, "notes": ["The crystal is taken as perfectly ordered, and any mixing of its elements on one kind of site, as in a solid solution, would usually lower the conductivity, and greatly if their masses differ widely.", "Wavevectors q are in the reciprocal axes of the conventional cell.", "The remaining notes are on the crystal's structure and ground state.", "The gap in r²SCAN is typically 20 to 30% too narrow, by our tests."], "caution": "Some of these results are doubtful; see the notes after them.", "structure": {"cell": {"a": 6.008, "c": 4.766}, "sites": [["Rb", "2d", "1/3", "2/3", 0.2848], ["Mg", "1a", 0, 0, 0], ["Fe", "1b", 0, 0, 0.5], ["H", "6i", 0.1296, 0.8704, 0.694]], "relaxed_in": "r²SCAN", "starting_structure": "a guess, made by putting other elements into another crystal's structure, and relaxing or resizing it with learned potentials"}, "values": {"conductivity_W_per_m_K": null}, "ground_state": {"method": "r²SCAN", "program": "dft", "energy_above_hull_meV_per_atom": 0, "magnetic_order": "none"}, "notes_on_the_results": {"notes": ["The conductivity isn't settled, since the calculation gives its phonons a mean width of 16.1% of their frequencies, counting none as over 100%, which is too wide for the method, whose limit is 8%. That width may be the method's error, since the crystal has stiff bonds, with phonons up to 1560 cm⁻¹, and where such bonds swing, as in a molecular ion, this method can overstate four-phonon scattering. Without four-phonon scattering, whose calculated rates are unsure once they are so high, the mean width would be 3.5%. The fitted force constants give no imaginary phonon.", "The solution itself came to 3.78 W/(m K), as a mean over directions. That and the figures below may be far off, and count as no values. In our tests, crystals that were too anharmonic mostly came out at 0.4 to 0.9 times their measured conductivities, but CuI at 4 times. The force constants were fitted to the forces in 96 randomly displaced supercells, with Born charges found by perturbation theory with r²SCAN.", "By direction, the solution came to 1.38 W/(m K) in the plane of a and b, and 8.60 along c.", "The heat capacity is 2.12 MJ/(m³ K). In displacements as large as classical thermal motion's, the cubic forces are 28% of the harmonic ones. The strongest bonds set that figure, which says little of a loosely held atom. Over all the modes, most of which carry little heat, the phonons' widths are on average 16.1% of their frequencies, and would be 3.5% without four-phonon scattering. Four-phonon collisions make 19% of the scattering of those that carry the heat.", "Half of the heat is carried by phonons below 154 cm⁻¹, and nine tenths below 267, in a spectrum that reaches 1560 and whose widest gap runs from 1088 to 1385. Half is carried by free paths of over 10 nm, in modes that hold 3.1% of the heat capacity. Half is carried by phonons that are faster than 4.3 km/s, and half by those that live longer than 1.6 ps. These medians follow whichever modes still carry the heat, so more scattering can raise them. Those figures are of the mean over directions. In the worst one, half of the heat is carried by modes that hold 0.56% of the heat capacity, and the carriers' velocities have a median component that way of 1.5 km/s, and their lifetimes a median of 5.8 ps. In the best, those are 2.0%, 7.1 km/s and 1.5 ps.", "By frequency, in steps of 50 cm⁻¹ from zero, the shares of the heat are 23, 15, 5, 13, 20, 17, 2, 0 and 3%, with 2% above 450. By branch, counted from the lowest at each wavevector, the first 6 carry 8, 10, 10, 2, 0 and 4%, and the other 24 together 66%.", "These are the 8 modes with the largest shares of the heat on this mesh of 891 wavevectors, each with its number of equivalent wavevectors, its frequency, speed and lifetime, and their joint share: branch 3 at q = (0, 1/9, 1/11), ×6, 36 cm⁻¹, 3.6 km/s, 15 ps, 1.7%; branch 3 at q = (1/9, 0, 0), ×6, 26 cm⁻¹, 3.6 km/s, 12 ps, 1.6%; branch 3 at q = (0, 0, 1/11), ×2, 36 cm⁻¹, 4.3 km/s, 26 ps, 1.5%; branch 3 at q = (1/9, 0, 1/11), ×6, 36 cm⁻¹, 3.6 km/s, 14 ps, 1.5%; branch 7 at q = (1/9, 1/3, 1/11), ×12, 97 cm⁻¹, 7.2 km/s, 2.2 ps, 1.4%; branch 7 at q = (1/9, 2/9, 1/11), ×12, 100 cm⁻¹, 6.8 km/s, 2.0 ps, 1.1%; branch 7 at q = (2/9, 2/9, 1/11), ×12, 98 cm⁻¹, 7.1 km/s, 1.8 ps, 1.1%; branch 9 at q = (1/3, 1/9, 2/11), ×12, 154 cm⁻¹, 9.3 km/s, 1.1 ps, 1.1%. The modes nearest Γ also stand for the longer waves that the mesh misses, so their shares, and those of the lowest frequencies, depend on the mesh. The four-phonon rates are sampled at random, so the lifetime and share of a mode that is scattered mostly that way can be far off.", "It would be 38% higher without four-phonon scattering, 7% higher with one isotope of each element, and 5% lower by relaxation times, which treat every collision as resisting the flow. The rise without four-phonon scattering is more than those collisions' share suggests, partly since it rests on modes with little other scattering, which are sampled coarsely. Tunnelling between modes gives 8% of it, or 0.29 W/(m K), which is left out of the shares of the heat above. Our own correction for the longest sound waves, which phono3py's mesh samples poorly, gives 4% of the conductivity. In grains of 100 nm, whose walls scatter every phonon, it is 3.34 W/(m K), or 88% as much. That includes 0.29 W/(m K) of tunnelling, which was calculated again with the walls' scattering added to the modes' widths. Of the heat in those grains, tunnelling aside, half is carried below 155 cm⁻¹ and nine tenths below 267, and the lowest three branches carry 24%. With tunnelling, the conductivity within such a grain is 1.19 W/(m K) along a, 1.19 along b and 7.65 along c. Tunnelling isn't calculated again for the mean values without four-phonon scattering and with one isotope of each element, but is held at 0.29 W/(m K).", "By the fitted force constants, the lowest optical mode at Γ is 61 cm⁻¹, moving the atoms mostly along c, with 100% of its kinetic energy on Rb; and the lowest mode of the waves that double the cell, at M, is 43 cm⁻¹, moving the atoms mostly along c, with 59% of its kinetic energy on Rb, 27% on Fe and 11% on Mg. A mode can be low because its atoms are heavy, so these shares needn't show which atom is held most loosely.", "At 600 K its phonons are strongly damped. Heat then also shifts their frequencies, which is left out, and can change the value by a third or more. The widths and the four-phonon share may be too high, and the conductivity too low, since the crystal has stiff bonds, with phonons up to 1560 cm⁻¹, and where such bonds swing, as in a molecular ion, this method can overstate four-phonon scattering. Hydrogen's zero-point motion is large, and its effect on the force constants is left out. In our test, r²SCAN gave LiH 1.5 times its measured conductivity, and NaH 3 times a pressed pellet's.", "A separate calculation of its harmonic spectrum, by frozen waves, found no imaginary mode at its own wavevectors."]}, "run_times": {"this_property": ["Drawing of randomly displaced supercells: 2 s on 4 vCPUs (Intel Xeon).", "r²SCAN single point, 84 runs: from 3 s (40 atoms, 12 k-points) to 24 s (50 atoms, 12 k-points) on 16 vCPUs, summing to 14 min.", "r²SCAN single point, 16 runs (30 atoms): from 12 s (12 k-points) to 35 s (18 k-points) on 4 vCPUs (Intel Xeon), summing to 5.9 min.", "r²SCAN DFPT permittivity and Born charges with their ground state (10 atoms, 150 k-points, further k-points of its own for the field's response): 13 s on 16 vCPUs (Intel Xeon).", "phono3py and FourPhonon, phonon Boltzmann transport with three-phonon scattering and randomly sampled four-phonon processes, after a fit of force constants to given forces (10 atoms, 891 three-phonon q-points): 3.6 min on 16 vCPUs (Intel Xeon).", "Together these used 5.2 vCPU-hours."]}}